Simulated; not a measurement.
{"formula": "CrPd6Au5", "space_group": "P2/m", "property": "relaxed structure and formation energy", "method": {"name": "r²SCAN", "program": "dft", "known_error": "On magnetic metals in our tests, it missed measured formation enthalpies by 0.08 eV per atom and volumes by 2% on average. Its competing phases and elements may have used any of our builds. Put on one zero, their energies agreed within 0.13 meV per atom in nine of ten, but about one magnetic run in fifty ended in another state."}, "notes": ["A learned potential took the relaxation's first steps, and DFT finished it. No distortion of lower symmetry was looked for, except any that an order of spins or orbitals brings, so the crystal may be unstable against one.", "The values with spin–orbit coupling rest on a further run, with no atom moved and the spins started along c. All the others leave it out.", "The hull is built from a list of measured and predicted phases of these elements, in the same method. Most of those were relaxed by a learned potential and then loosely by DFT, which in a few left the potential's cell as it was.", "In our tests the cohesive energies of 22 transition metals missed by 0.4 eV per atom on average, and a compound carries its elements' errors in proportion.", "The states at the Fermi level are averaged over about 0.1 eV.", "A label such as Pd1 counts that element's sites, in the structure's order.", "The formation energy is relative to antiferromagnetic bcc Cr, fcc Pd (ferromagnetic in r²SCAN, unlike the real metal; the moments lower that metal by about 10 meV per Pd atom) and fcc Au.", "r²SCAN puts the magnetic metals Cr, Fe and Co too low in energy beside many of their compounds, so one that has been made can seem unstable, most of all where that element is among its competing phases. In our tests, the formation energies of CoSb, Co₂P, Zr₂Co, HfCo₂, FeGe, FeSi and Cr₃Si lay about 0.1 to 0.2 eV per atom above measured ones, but those of Pt's alloys with Cr or Fe (CrPt₃, FePt, FePt₃ and Fe₃Pt) lay about as far below.", "r²SCAN can give a metal moments that are too large, or that the real one lacks, and can choose the wrong order."], "values": {"formation_energy_eV_per_atom": -0.122, "energy_above_hull_meV_per_atom": 15, "cohesive_energy_eV_per_atom": 3.89, "band_gap_eV": 0.0, "states_at_fermi_level_per_eV_per_atom": 0.72, "unenhanced_sommerfeld_coefficient_mJ_per_K2_per_mol_of_atoms": 1.69, "density_g_per_cm3": 14.54, "volume_Å3_per_atom": 15.94, "magnetic_order": "antiferromagnetic", "kind_of_order_is_decided_in_this_method": true, "net_moment_μB_per_formula_unit": 0.0, "formation_energy_with_spin_orbit_eV_per_atom": -0.131, "band_gap_with_spin_orbit_eV": 0.0, "states_at_fermi_level_with_spin_orbit_per_eV_per_atom": 0.75, "dimensions_of_bonding": 3, "is_polar": false, "nearest_neighbours_Å": {"Cr–Pd": 2.77, "Pd–Au": 2.78}, "neighbours": {"Cr": "8 Pd (4 at 2.77 and 4 at 2.80 Å) and 4 Au (2 at 2.84 and 2 at 2.86 Å) [cuboctahedron]", "Pd1": "6 Au (2 at 2.79, 2 at 2.82 and 2 at 2.83 Å), 2 Cr at 2.80 Å and 4 Pd (1 at 2.80, 2 at 2.84 and 1 at 2.92 Å) [cuboctahedron]", "Pd2": "1 Cr at 2.77 Å, 7 Au at 2.78 to 2.86 Å and 4 Pd (1 at 2.82, 1 at 2.84 and 2 at 2.90 Å) [cuboctahedron]", "Au1": "8 Pd (4 at 2.78 and 4 at 2.83 Å), 2 Cr at 2.86 Å and 2 Au at 2.86 Å [cuboctahedron]", "Au2": "8 Pd at 2.78 to 2.84 Å, 1 Cr at 2.84 Å and 3 Au (2 at 2.86 and 1 at 2.88 Å) [cuboctahedron]", "Au3": "8 Pd (4 at 2.82, 2 at 2.83 and 2 at 2.86 Å) and 4 Au (1 at 2.85 and 3 at 2.86 Å) [cuboctahedron]"}, "lowest_mixture_of_other_formulas": [{"formula": "PdAu", "space_group": "I4_1/amd", "share_of_atoms": 0.667, "formation_energy_eV_per_atom": -0.111, "structure_is_from": "our own calculations"}, {"formula": "CrPd2Au", "space_group": "P4/mmm", "share_of_atoms": 0.333, "formation_energy_eV_per_atom": -0.19, "structure_is_from": "Alexandria"}], "energy_above_that_mixture_meV_per_atom": 15}, "structure": {"cell": {"a": 4.842, "b": 5.717, "c": 6.915, "beta": 91.81}, "sites": [["Cr", "1a", 0, 0, 0], ["Pd", "2j", 0.5, 0.245, 0], ["Pd", "4o", 0.1633, 0.2467, 0.3281], ["Au", "1b", 0, 0.5, 0], ["Au", "2m", 0.332, 0, 0.6683], ["Au", "2n", 0.3355, 0.5, 0.667]], "relaxed_in": "r²SCAN", "before_relaxation": {"source": "a calculated one from the Alexandria database", "space_group": "P2/m", "cell": {"a": 4.844, "b": 5.812, "c": 6.981, "beta": 93.13}, "sites": [["Cr", "1a", 0, 0, 0], ["Pd", "2j", 0.5, 0.2431, 0], ["Pd", "4o", 0.164, 0.2461, 0.3261], ["Au", "1b", 0, 0.5, 0], ["Au", "2m", 0.3308, 0, 0.6672], ["Au", "2n", 0.3342, 0.5, 0.6665]]}}, "notes_on_the_results": {"notes": ["Another structure of this formula, one built by analogy with a form of Pd₆Au₅Ge, in space group Immm, lies 6 meV per atom below the crystal. That structure has a formation energy of −0.129 eV per atom and 15.9 Å³ per atom, and is listed with 12 atoms in its primitive cell. On its own mesh of k-points, that structure's gap is zero in r²SCAN.", "The relaxed crystal is itself among the listed phases, one from Alexandria."]}, "run_times": {"relaxation_and_ground_state": ["The learned potential PET-OMat, first guess at the structure, which DFT may not use (12 atoms): 6 s on 4 vCPUs (AMD EPYC).", "r²SCAN single point (12 atoms, 48 k-points, spin-polarised): 21 s on 4 vCPUs (AMD EPYC).", "r²SCAN single point, 15 runs (spin-polarised): from 13 s (12 atoms, 240 k-points, light settings) to 68 s (24 atoms, 240 k-points) on 16 vCPUs (AMD EPYC), summing to 7.0 min.", "r²SCAN relaxation, 4 runs (spin-polarised): from 34 s (12 atoms, 192 k-points, 6 steps) to 60 s (24 atoms, 120 k-points, 5 steps) on 16 vCPUs (AMD EPYC), summing to 3.4 min.", "r²SCAN single point with band energies (24 atoms, 240 k-points, bands at 182 k-points, spin-polarised): 2.5 min on 16 vCPUs (AMD EPYC).", "r²SCAN single point with density of states (24 atoms, 48 k-points, 384-point k-mesh for the density of states, spin-polarised): 64 s on 16 vCPUs (AMD EPYC).", "r²SCAN+SOC single point with density of states (24 atoms, 48 k-points, 384-point k-mesh for the density of states): 3.3 min on 16 vCPUs (AMD EPYC).", "Together these used 4.6 vCPU-hours."]}}